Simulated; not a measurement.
{"series": "A free film of polar orthorhombic (Pca2₁) HfO2 with (110) faces, 8 layers of cations thick, bare", "what_changes": "the strain", "about": "These values are gathered from the members' own records, and the series may have further members that aren't given here. A pair of members is compared in the methods that have both. The methods disagree on it if two put it in opposite orders, each by more than any stated margin, and it's otherwise too close to tell if one is within that margin. Signs are counted likewise. A percentage is null where the mean size is within the margin. Agreement between methods doesn't show that they're right.", "quantities": [{"quantity": "the mean surface energy of its two faces, in J/m²", "methods_and_checks": ["Single points, in VASP unless another code is named, on r²SCAN+rVV10 structures that the learned potential PET-MAD searched, at 0 K with static nuclei. One-shot HSE06 is HSE06's energy and levels on r²SCAN+rVV10's orbitals, without self-consistency. r²SCAN+rVV10's bare surface energies, as means over Wulff shapes, against 17 measured on oxides, nearly all by calorimetry on powders: 28% off on average (our mark is 25%), and 7 are too large in size; the changes between them are 79% off (mark 50%), and 37 of 49 go the right way. This missed our marks. The measurements disagree too: monoclinic ZrO2 has 3.45 J/m² by its heat of solution (Radha et al., 2009), and 1.93 by that of adsorbing water (Drazin and Castro, 2015). r²SCAN+rVV10's shifts of the outer atoms, against 18 from diffraction on TiO2, Al2O3, MgO and ZnO: 64% off on average (our mark is 40%), and 12 are too large in size; 16 of 18 have the right sign. This missed our marks. A search with twice the effort, from another seed, found a lower form, by over 0.02 J/m², in 0 of 40 bare films that keep their phase. The largest gain was 0.00 J/m², or 0% of their mean surface energy. The records give the forms so found, but a film with no such start may have missed as much."], "members": [{"member": "at -3% biaxial strain", "note": "A film that we count as having left this phase is 0.05 J/m² lower in r²SCAN+rVV10. It lies on another cut of the crystal than the one that breaks the fewest bonds, on which it ended higher or left its phase. Like films may lie on either cut, and a difference between them can be mainly due to that.", "r²SCAN+rVV10": 2.138, "r²SCAN": 1.856, "PBEsol": 1.745, "LDA": 2.031, "one-shot HSE06": 1.71, "HSE06": 1.703}, {"member": "at -1.5% biaxial strain", "r²SCAN+rVV10": 2.168, "r²SCAN": 1.909, "PBEsol": 1.763, "LDA": 1.96, "one-shot HSE06": 1.753, "HSE06": 1.745}, {"member": "at its crystal's own lattice", "r²SCAN+rVV10": 2.073, "r²SCAN": 1.823, "PBEsol": 1.682, "LDA": 1.873, "one-shot HSE06": 1.672, "HSE06": 1.665}, {"member": "at +1.5% biaxial strain", "r²SCAN+rVV10": 1.984, "r²SCAN": 1.74, "PBEsol": 1.606, "LDA": 1.794, "one-shot HSE06": 1.594, "HSE06": 1.587}, {"member": "at +3% biaxial strain", "note": "A film that we count as having left this phase is 0.05 J/m² lower in r²SCAN+rVV10.", "r²SCAN+rVV10": 1.897, "r²SCAN": 1.661, "PBEsol": 1.532, "LDA": 1.712, "one-shot HSE06": 1.516, "HSE06": 1.509}, {"member": "with its lattice free", "r²SCAN+rVV10": 2.055, "r²SCAN": 1.798, "PBEsol": 1.664, "LDA": 1.871, "one-shot HSE06": 1.65, "HSE06": 1.643}], "agreement": {"margin": 0.02, "all methods": {"on_each_member's_sign": {"agree": 6, "disagree": 0}, "on_each_pair's_order": {"agree": 13, "disagree": 1, "too_close_to_tell": 1}}, "r²SCAN against r²SCAN+rVV10": {"on_each_member's_sign": {"agree": 6, "disagree": 0}, "on_each_pair's_order": {"agree": 14, "disagree": 0, "too_close_to_tell": 1}, "mean_difference": -0.255, "mean_absolute_difference_as_percent_of_the_mean_size": 12.4, "mean_absolute_difference_in_changes_between_members_as_percent_of_their_mean_size": 15.4}, "PBEsol against r²SCAN+rVV10": {"on_each_member's_sign": {"agree": 6, "disagree": 0}, "on_each_pair's_order": {"agree": 13, "disagree": 0, "too_close_to_tell": 2}, "mean_difference": -0.387, "mean_absolute_difference_as_percent_of_the_mean_size": 18.9, "mean_absolute_difference_in_changes_between_members_as_percent_of_their_mean_size": 13.4}, "LDA against r²SCAN+rVV10": {"on_each_member's_sign": {"agree": 6, "disagree": 0}, "on_each_pair's_order": {"agree": 13, "disagree": 1, "too_close_to_tell": 1}, "mean_difference": -0.179, "mean_absolute_difference_as_percent_of_the_mean_size": 8.7, "mean_absolute_difference_in_changes_between_members_as_percent_of_their_mean_size": 30.4}, "one-shot HSE06 against r²SCAN+rVV10": {"on_each_member's_sign": {"agree": 6, "disagree": 0}, "on_each_pair's_order": {"agree": 14, "disagree": 0, "too_close_to_tell": 1}, "mean_difference": -0.403, "mean_absolute_difference_as_percent_of_the_mean_size": 19.7, "mean_absolute_difference_in_changes_between_members_as_percent_of_their_mean_size": 17.1}, "HSE06 against r²SCAN+rVV10": {"on_each_member's_sign": {"agree": 6, "disagree": 0}, "on_each_pair's_order": {"agree": 14, "disagree": 0, "too_close_to_tell": 1}, "mean_difference": -0.411, "mean_absolute_difference_as_percent_of_the_mean_size": 20.0, "mean_absolute_difference_in_changes_between_members_as_percent_of_their_mean_size": 17.3}}}, {"quantity": "the film's energy over the compound's usual crystal, in meV per cation", "methods_and_checks": ["Single points, in VASP unless another code is named, on r²SCAN+rVV10 structures that the learned potential PET-MAD searched, at 0 K with static nuclei. One-shot HSE06 is HSE06's energy and levels on r²SCAN+rVV10's orbitals, without self-consistency. r²SCAN+rVV10's bare surface energies, as means over Wulff shapes, against 17 measured on oxides, nearly all by calorimetry on powders: 28% off on average (our mark is 25%), and 7 are too large in size; the changes between them are 79% off (mark 50%), and 37 of 49 go the right way. This missed our marks. The measurements disagree too: monoclinic ZrO2 has 3.45 J/m² by its heat of solution (Radha et al., 2009), and 1.93 by that of adsorbing water (Drazin and Castro, 2015). r²SCAN+rVV10's shifts of the outer atoms, against 18 from diffraction on TiO2, Al2O3, MgO and ZnO: 64% off on average (our mark is 40%), and 12 are too large in size; 16 of 18 have the right sign. This missed our marks. A search with twice the effort, from another seed, found a lower form, by over 0.02 J/m², in 0 of 40 bare films that keep their phase. The largest gain was 0.00 J/m², or 0% of their mean surface energy. The records give the forms so found, but a film with no such start may have missed as much."], "members": [{"member": "at -3% biaxial strain", "note": "A film that we count as having left this phase is 0.05 J/m² lower in r²SCAN+rVV10. It lies on another cut of the crystal than the one that breaks the fewest bonds, on which it ended higher or left its phase. Like films may lie on either cut, and a difference between them can be mainly due to that.", "r²SCAN+rVV10": 709.1, "r²SCAN": 665.5, "PBEsol": 615.4, "LDA": 637.9, "one-shot HSE06": 629.2, "HSE06": 627.5}, {"member": "at -1.5% biaxial strain", "r²SCAN+rVV10": 666.2, "r²SCAN": 618.9, "PBEsol": 569.0, "LDA": 590.2, "one-shot HSE06": 582.2, "HSE06": 580.6}, {"member": "at its crystal's own lattice", "r²SCAN+rVV10": 635.0, "r²SCAN": 580.5, "PBEsol": 538.8, "LDA": 581.8, "one-shot HSE06": 547.8, "HSE06": 546.4}, {"member": "at +1.5% biaxial strain", "r²SCAN+rVV10": 647.8, "r²SCAN": 585.8, "PBEsol": 550.4, "LDA": 616.0, "one-shot HSE06": 556.5, "HSE06": 555.1}, {"member": "at +3% biaxial strain", "note": "A film that we count as having left this phase is 0.05 J/m² lower in r²SCAN+rVV10.", "r²SCAN+rVV10": 698.8, "r²SCAN": 629.4, "PBEsol": 598.5, "LDA": 685.5, "one-shot HSE06": 601.5, "HSE06": 600.2}, {"member": "with its lattice free", "r²SCAN+rVV10": 629.7, "r²SCAN": 573.6, "PBEsol": 533.7, "LDA": 581.1, "one-shot HSE06": 541.7, "HSE06": 540.2}], "agreement": {"margin": 3.0, "all methods": {"on_each_member's_sign": {"agree": 6, "disagree": 0}, "on_each_pair's_order": {"agree": 12, "disagree": 2, "too_close_to_tell": 1}}, "r²SCAN against r²SCAN+rVV10": {"on_each_member's_sign": {"agree": 6, "disagree": 0}, "on_each_pair's_order": {"agree": 15, "disagree": 0}, "mean_difference": -55.5, "mean_absolute_difference_as_percent_of_the_mean_size": 8.4, "mean_absolute_difference_in_changes_between_members_as_percent_of_their_mean_size": 28.8}, "PBEsol against r²SCAN+rVV10": {"on_each_member's_sign": {"agree": 6, "disagree": 0}, "on_each_pair's_order": {"agree": 15, "disagree": 0}, "mean_difference": -96.8, "mean_absolute_difference_as_percent_of_the_mean_size": 14.6, "mean_absolute_difference_in_changes_between_members_as_percent_of_their_mean_size": 6.3}, "LDA against r²SCAN+rVV10": {"on_each_member's_sign": {"agree": 6, "disagree": 0}, "on_each_pair's_order": {"agree": 12, "disagree": 2, "too_close_to_tell": 1}, "mean_difference": -49.0, "mean_absolute_difference_as_percent_of_the_mean_size": 7.4, "mean_absolute_difference_in_changes_between_members_as_percent_of_their_mean_size": 71.9}, "one-shot HSE06 against r²SCAN+rVV10": {"on_each_member's_sign": {"agree": 6, "disagree": 0}, "on_each_pair's_order": {"agree": 15, "disagree": 0}, "mean_difference": -87.9, "mean_absolute_difference_as_percent_of_the_mean_size": 13.2, "mean_absolute_difference_in_changes_between_members_as_percent_of_their_mean_size": 18.1}, "HSE06 against r²SCAN+rVV10": {"on_each_member's_sign": {"agree": 6, "disagree": 0}, "on_each_pair's_order": {"agree": 15, "disagree": 0}, "mean_difference": -89.4, "mean_absolute_difference_as_percent_of_the_mean_size": 13.5, "mean_absolute_difference_in_changes_between_members_as_percent_of_their_mean_size": 17.7}}}, {"quantity": "the film's gap, in eV", "methods_and_checks": ["Single points, in VASP unless another code is named, on r²SCAN+rVV10 structures that the learned potential PET-MAD searched, at 0 K with static nuclei. One-shot HSE06 is HSE06's energy and levels on r²SCAN+rVV10's orbitals, without self-consistency. The crystals' ionisation energies in HSE06, one-shot or self-consistent, against 9 from photoemission on oxides and GaN: 7% off on average (our mark is 10%), and 3 are too large in size; the changes between them are 71% off (mark 50%), and 24 of 27 go the right way. This missed our marks. A search with twice the effort, from another seed, found a lower form, by over 0.02 J/m², in 0 of 40 bare films that keep their phase. The largest gain was 0.00 J/m², or 0% of their mean surface energy. The records give the forms so found, but a film with no such start may have missed as much. One-shot gaps are wider than self-consistent ones by 10% in TiO2, 32% in CeO2, and within 5% of them in our other compounds that had both."], "members": [{"member": "at -3% biaxial strain", "note": "A film that we count as having left this phase is 0.05 J/m² lower in r²SCAN+rVV10. It lies on another cut of the crystal than the one that breaks the fewest bonds, on which it ended higher or left its phase. Like films may lie on either cut, and a difference between them can be mainly due to that.", "r²SCAN+rVV10": 3.86, "one-shot HSE06": 4.89, "HSE06": 4.77}, {"member": "at -1.5% biaxial strain", "r²SCAN+rVV10": 4.12, "one-shot HSE06": 5.08, "HSE06": 4.97}, {"member": "at its crystal's own lattice", "r²SCAN+rVV10": 4.24, "one-shot HSE06": 5.22, "HSE06": 5.1}, {"member": "at +1.5% biaxial strain", "r²SCAN+rVV10": 4.35, "one-shot HSE06": 5.34, "HSE06": 5.21}, {"member": "at +3% biaxial strain", "note": "A film that we count as having left this phase is 0.05 J/m² lower in r²SCAN+rVV10.", "r²SCAN+rVV10": 4.45, "one-shot HSE06": 5.45, "HSE06": 5.31}, {"member": "with its lattice free", "r²SCAN+rVV10": 4.36, "one-shot HSE06": 5.34, "HSE06": 5.21}], "agreement": {"margin": 0.05, "all methods": {"on_each_member's_sign": {"agree": 6, "disagree": 0}, "on_each_pair's_order": {"agree": 14, "disagree": 0, "too_close_to_tell": 1}}, "one-shot HSE06 against r²SCAN+rVV10": {"on_each_member's_sign": {"agree": 6, "disagree": 0}, "on_each_pair's_order": {"agree": 14, "disagree": 0, "too_close_to_tell": 1}, "mean_difference": 0.99, "mean_absolute_difference_as_percent_of_the_mean_size": 23.4, "mean_absolute_difference_in_changes_between_members_as_percent_of_their_mean_size": 11.1}, "HSE06 against r²SCAN+rVV10": {"on_each_member's_sign": {"agree": 6, "disagree": 0}, "on_each_pair's_order": {"agree": 14, "disagree": 0, "too_close_to_tell": 1}, "mean_difference": 0.865, "mean_absolute_difference_as_percent_of_the_mean_size": 20.4, "mean_absolute_difference_in_changes_between_members_as_percent_of_their_mean_size": 8.7}}}, {"quantity": "the crystal's ionisation energy through the film's faces, as their mean, in eV", "methods_and_checks": ["Single points, in VASP unless another code is named, on r²SCAN+rVV10 structures that the learned potential PET-MAD searched, at 0 K with static nuclei. One-shot HSE06 is HSE06's energy and levels on r²SCAN+rVV10's orbitals, without self-consistency. The crystals' ionisation energies in HSE06, one-shot or self-consistent, against 9 from photoemission on oxides and GaN: 7% off on average (our mark is 10%), and 3 are too large in size; the changes between them are 71% off (mark 50%), and 24 of 27 go the right way. This missed our marks. A search with twice the effort, from another seed, found a lower form, by over 0.02 J/m², in 0 of 40 bare films that keep their phase. The largest gain was 0.00 J/m², or 0% of their mean surface energy. The records give the forms so found, but a film with no such start may have missed as much. One-shot gaps are wider than self-consistent ones by 10% in TiO2, 32% in CeO2, and within 5% of them in our other compounds that had both."], "members": [{"member": "at -3% biaxial strain", "note": "A film that we count as having left this phase is 0.05 J/m² lower in r²SCAN+rVV10. It lies on another cut of the crystal than the one that breaks the fewest bonds, on which it ended higher or left its phase. Like films may lie on either cut, and a difference between them can be mainly due to that.", "r²SCAN+rVV10": 6.54, "one-shot HSE06": 7.29, "HSE06": 7.23}, {"member": "at -1.5% biaxial strain", "r²SCAN+rVV10": 6.25, "one-shot HSE06": 7.01, "HSE06": 6.93}, {"member": "at its crystal's own lattice", "r²SCAN+rVV10": 6.24, "one-shot HSE06": 6.99, "HSE06": 6.92}, {"member": "at +1.5% biaxial strain", "r²SCAN+rVV10": 6.24, "one-shot HSE06": 6.99, "HSE06": 6.92}, {"member": "at +3% biaxial strain", "note": "A film that we count as having left this phase is 0.05 J/m² lower in r²SCAN+rVV10.", "r²SCAN+rVV10": 6.23, "one-shot HSE06": 6.98, "HSE06": 6.91}, {"member": "with its lattice free", "r²SCAN+rVV10": 6.32, "one-shot HSE06": 7.07, "HSE06": 7.0}], "agreement": {"margin": 0.05, "all methods": {"on_each_member's_sign": {"agree": 6, "disagree": 0}, "on_each_pair's_order": {"agree": 9, "disagree": 0, "too_close_to_tell": 6}}, "one-shot HSE06 against r²SCAN+rVV10": {"on_each_member's_sign": {"agree": 6, "disagree": 0}, "on_each_pair's_order": {"agree": 9, "disagree": 0, "too_close_to_tell": 6}, "mean_difference": 0.752, "mean_absolute_difference_as_percent_of_the_mean_size": 11.9, "mean_absolute_difference_in_changes_between_members_as_percent_of_their_mean_size": 2.8}, "HSE06 against r²SCAN+rVV10": {"on_each_member's_sign": {"agree": 6, "disagree": 0}, "on_each_pair's_order": {"agree": 9, "disagree": 0, "too_close_to_tell": 6}, "mean_difference": 0.682, "mean_absolute_difference_as_percent_of_the_mean_size": 10.8, "mean_absolute_difference_in_changes_between_members_as_percent_of_their_mean_size": 2.8}}}, {"quantity": "the mean surface stress, in N/m", "methods_and_checks": ["Single points, in VASP unless another code is named, on r²SCAN+rVV10 structures that the learned potential PET-MAD searched, at 0 K with static nuclei. One-shot HSE06 is HSE06's energy and levels on r²SCAN+rVV10's orbitals, without self-consistency. It hasn't been checked against measurements. A search with twice the effort, from another seed, found a lower form, by over 0.02 J/m², in 0 of 40 bare films that keep their phase. The largest gain was 0.00 J/m², or 0% of their mean surface energy. The records give the forms so found, but a film with no such start may have missed as much."], "members": [{"member": "at -3% biaxial strain", "note": "A film that we count as having left this phase is 0.05 J/m² lower in r²SCAN+rVV10. It lies on another cut of the crystal than the one that breaks the fewest bonds, on which it ended higher or left its phase. Like films may lie on either cut, and a difference between them can be mainly due to that.", "r²SCAN+rVV10": 4.67}, {"member": "at -1.5% biaxial strain", "r²SCAN+rVV10": -1.03}, {"member": "at its crystal's own lattice", "r²SCAN+rVV10": -0.97}, {"member": "at +1.5% biaxial strain", "r²SCAN+rVV10": -0.93}, {"member": "at +3% biaxial strain", "note": "A film that we count as having left this phase is 0.05 J/m² lower in r²SCAN+rVV10.", "r²SCAN+rVV10": -1.09}]}, {"quantity": "the polar shift in the film's middle, as a percentage of the crystal's", "methods_and_checks": ["Single points, in VASP unless another code is named, on r²SCAN+rVV10 structures that the learned potential PET-MAD searched, at 0 K with static nuclei. One-shot HSE06 is HSE06's energy and levels on r²SCAN+rVV10's orbitals, without self-consistency. It hasn't been checked against measurements. A search with twice the effort, from another seed, found a lower form, by over 0.02 J/m², in 0 of 40 bare films that keep their phase. The largest gain was 0.00 J/m², or 0% of their mean surface energy. The records give the forms so found, but a film with no such start may have missed as much."], "members": [{"member": "at -3% biaxial strain", "note": "A film that we count as having left this phase is 0.05 J/m² lower in r²SCAN+rVV10. It lies on another cut of the crystal than the one that breaks the fewest bonds, on which it ended higher or left its phase. Like films may lie on either cut, and a difference between them can be mainly due to that.", "r²SCAN+rVV10": 101.0}, {"member": "at -1.5% biaxial strain", "r²SCAN+rVV10": 97.0}, {"member": "at its crystal's own lattice", "r²SCAN+rVV10": 98.0}, {"member": "at +1.5% biaxial strain", "r²SCAN+rVV10": 99.0}, {"member": "at +3% biaxial strain", "note": "A film that we count as having left this phase is 0.05 J/m² lower in r²SCAN+rVV10.", "r²SCAN+rVV10": 100.0}, {"member": "with its lattice free", "r²SCAN+rVV10": 96.0}]}]}